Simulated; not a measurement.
{"formula": "ZnPt(CN)4", "space_group": "P4_2/mcm", "property": "band gap", "method": {"name": "HSE06, without phonons or spin–orbit coupling, but for the values that name the coupling", "program": "dft", "known_error": "In our tests on nine compounds of Pd, Pt or Ir without moments, none an oxide, fluoride or chloride, HSE06 missed the measured gap by 0.3 eV on average, either way."}, "notes": ["The change that spin–orbit coupling makes to the gap is from HSE06 made self-consistent with it."], "values": {"band_gap_eV": 5.52, "gap_type": "indirect", "valence_top_at": "M", "conduction_bottom_at": "Z", "least_direct_gap_eV": 5.58, "least_direct_gap_at": "A", "band_gap_with_spin_orbit_eV": 5.18, "least_direct_gap_with_spin_orbit_eV": 5.23}, "structure": {"cell": {"a": 5.357, "c": 13.429}, "sites": [["Zn", "2b", 0, 0, 0.25], ["Pt", "2c", 0.5, 0.5, 0], ["C", "8o", 0.3154, 0.3154, 0.1033], ["N", "8o", 0.2055, 0.2055, 0.1631]], "relaxed_in": "r²SCAN", "starting_structure": "a measured one from the Crystallography Open Database"}, "ground_state": {"method": "r²SCAN", "program": "dft", "energy_above_hull_meV_per_atom": 225, "band_gap_eV": 4.46, "band_gap_with_spin_orbit_eV": 4.14, "magnetic_order": "none"}, "run_times": {"this_property": ["HSE06 single point with band energies, 2 runs (20 atoms, bands at 3 k-points): 12 s (18 k-points) and 13 s (16 k-points) on 16 vCPUs (AMD EPYC).", "HSE06+SOC single point with band energies (20 atoms, 18 k-points, bands at 3 k-points): 47 s on 32 vCPUs (AMD EPYC).", "Together these used 32 vCPU-minutes."]}}